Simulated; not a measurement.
{"formula": "Ca3Ir2Ga2", "space_group": "Pbcm", "property": "Mössbauer parameters", "of": {"nucleus": "193Ir"}, "method": {"name": "r²SCAN", "program": "dft", "known_error": "These runs use's own PAW data, which differ from the ground state's."}, "notes": ["Spin–orbit coupling is left out, which can move the gradients at and beside Ir. In our tests it moved some heavy elements' by next to nothing, and Bi's in Bi₂Se₃ by over half.", "Where the asymmetry is near 1, the signs and Vzz's axis say little."], "values": {"sites": {"Ir": {"isomer_shift_mm_per_s": 1.03, "quadrupole_splitting_mm_per_s": -4.71, "Vzz_1e21_V_per_m2": -27.5, "asymmetry": 0.83, "Vzz_axis": "towards a neighbouring Ga"}}}, "structure": {"cell": {"a": 5.756, "b": 7.775, "c": 13.787}, "sites": [["Ca", "4d", 0.1279, 0.2413, 0.25], ["Ca", "8e", 0.3591, 0.6068, 0.5963], ["Ir", "8e", 0.1436, 0.5262, 0.0926], ["Ga", "4c", 0.0959, 0.25, 0], ["Ga", "4d", 0.3364, 0.5856, 0.25]], "relaxed_in": "r²SCAN", "starting_structure": "a calculated one from the Alexandria database"}, "ground_state": {"method": "r²SCAN", "program": "dft", "energy_above_hull_meV_per_atom": 0, "magnetic_order": "none"}, "notes_on_the_results": {"notes": ["The parameters are for atoms at rest. Velocities are for the γ ray of 73 keV. The splitting has the sign of eQVzz, for the ground level's tabulated quadrupole moment Q of +751 mb (Stone, IAEA, INDC(NDS)-0833, 2021).", "By Löwdin's projections in the DFT code, Ir's d orbitals hold 8.26 electrons, and dxy + dx²−y² − (dxz + dyz)/2 − dz² is +0.16, with z along the axis of Vzz. These counts move charge from anions to cations, so they compare only between sites with like neighbours, and to about 0.03 electron. A positive imbalance makes Vzz more positive, but uneven p orbitals, which aren't counted, often outweigh it.", "The isomer shift is against Ir metal, from the density at the nucleus by a straight line that is fitted to the measured shifts of 7 sites. So few sites make the known error itself unsure, and five of them are complex ions, which we calculated in salts of our own choice."]}, "run_times": {"this_property": ["r²SCAN single point with electric field gradients (28 atoms, 168 k-points): 5.2 min on 4 vCPUs (Intel Xeon).", "r²SCAN single point with electric field gradients on a coarser k-mesh as a check (28 atoms, 108 k-points): 2.3 min on 4 vCPUs (Intel Xeon).", "r²SCAN single point (28 atoms, 150 k-points): 47 s on 16 vCPUs (Intel Xeon).", "Together these used 43 vCPU-minutes."]}}